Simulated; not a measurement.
{"formula": "Gd3CuO6", "space_group": "P-1", "property": "infrared spectrum", "method": {"name": "r²SCAN, from the harmonic vibrations at Γ and the Born charges, with those charges from Berry phases, and with the electronic permittivity in HSE06", "program": "dft", "known_error": "In our tests of r²SCAN on 200 measured infrared and Raman lines of 41 crystals, half of the frequencies were within 1.6% and nine in ten within 7%, soft ones worst, but no intensity was compared with a measurement; none of those tests was on a magnet."}, "notes": ["In our tests HSE06's electronic permittivity was 5% below the measured one in MnO, and 7 to 25% below PBEsol+U's in four oxides.", "By symmetry, the optical modes are 12Ag, seen in Raman spectra alone; and 15Au, seen in infrared spectra alone.", "The lines are at their harmonic, transverse frequencies. Stability away from Γ wasn't calculated. Intensities are areas, averaged over directions and for a mole of the formula as it's written. A relative one has the largest as 100, and is null where symmetry forbids the line. Only the main shares of the kinetic energy are given. A line with no motion named may still stretch bonds.", "The remaining notes are on the crystal's structure and ground state.", "r²SCAN can choose the wrong magnetic order, or give one to a crystal that really has none."], "caution": "Some of these results are doubtful; see the notes after them.", "values": {"infrared_active_lines": 15, "strongest_line_cm-1": 315, "its_intensity_km_per_mol": 1472, "total_intensity_km_per_mol": 7342, "highest_polar_longitudinal_frequency_cm-1": 677, "lines": [{"frequency_cm-1": 73, "symmetry": "Au", "relative_intensity": 9, "raman_active": false, "kinetic_energy": "Gd 78%, O 15%"}, {"frequency_cm-1": 108, "symmetry": "Ag", "relative_intensity": null, "raman_active": true, "kinetic_energy": "Gd 96%"}, {"frequency_cm-1": 111, "symmetry": "Ag", "relative_intensity": null, "raman_active": true, "kinetic_energy": "Gd 87%"}, {"frequency_cm-1": 116, "symmetry": "Au", "relative_intensity": 0, "raman_active": false, "kinetic_energy": "Gd 94%"}, {"frequency_cm-1": 153, "symmetry": "Au", "relative_intensity": 11, "raman_active": false, "kinetic_energy": "Gd 66%, O 17%, Cu 17%"}, {"frequency_cm-1": 166, "symmetry": "Au", "relative_intensity": 13, "raman_active": false, "kinetic_energy": "Cu 68%, Gd 21%", "motion": "shifts CuO₄ groups"}, {"frequency_cm-1": 188, "symmetry": "Au", "relative_intensity": 28, "raman_active": false, "kinetic_energy": "Cu 46%, O 28%, Gd 26%", "motion": "shifts CuO₄ groups"}, {"frequency_cm-1": 195, "symmetry": "Ag", "relative_intensity": null, "raman_active": true, "kinetic_energy": "Gd 96%"}, {"frequency_cm-1": 217, "symmetry": "Au", "relative_intensity": 18, "raman_active": false, "kinetic_energy": "Gd 66%, O 21%"}, {"frequency_cm-1": 231, "symmetry": "Ag", "relative_intensity": null, "raman_active": true, "kinetic_energy": "O 87%", "motion": "turns CuO₄ groups"}, {"frequency_cm-1": 275, "symmetry": "Ag", "relative_intensity": null, "raman_active": true, "kinetic_energy": "O 98%", "motion": "turns CuO₄ groups"}, {"frequency_cm-1": 315, "symmetry": "Au", "relative_intensity": 100, "raman_active": false, "kinetic_energy": "O 81%", "motion": "stretches Gd–O"}, {"frequency_cm-1": 318, "symmetry": "Au", "relative_intensity": 92, "raman_active": false, "kinetic_energy": "O 86%", "motion": "stretches Gd–O"}, {"frequency_cm-1": 343, "symmetry": "Au", "relative_intensity": 18, "raman_active": false, "kinetic_energy": "O 88%", "motion": "bends CuO₄ groups"}, {"frequency_cm-1": 345, "symmetry": "Ag", "relative_intensity": null, "raman_active": true, "kinetic_energy": "O 96%", "motion": "turns CuO₄ groups"}, {"frequency_cm-1": 366, "symmetry": "Au", "relative_intensity": 19, "raman_active": false, "kinetic_energy": "O 93%", "motion": "bends CuO₄ groups"}, {"frequency_cm-1": 371, "symmetry": "Ag", "relative_intensity": null, "raman_active": true, "kinetic_energy": "O 100%", "motion": "stretches Gd–O"}, {"frequency_cm-1": 374, "symmetry": "Au", "relative_intensity": 5, "raman_active": false, "kinetic_energy": "O 84%", "motion": "bends CuO₄ groups"}, {"frequency_cm-1": 404, "symmetry": "Ag", "relative_intensity": null, "raman_active": true, "kinetic_energy": "O 100%", "motion": "stretches Gd–O"}, {"frequency_cm-1": 434, "symmetry": "Au", "relative_intensity": 35, "raman_active": false, "kinetic_energy": "O 74%, Cu 25%", "motion": "bends CuO₄ groups"}, {"frequency_cm-1": 452, "symmetry": "Ag", "relative_intensity": null, "raman_active": true, "kinetic_energy": "O 99%", "motion": "bends CuO₄ groups"}, {"frequency_cm-1": 474, "symmetry": "Au", "relative_intensity": 74, "raman_active": false, "kinetic_energy": "O 93%", "motion": "stretches Gd–O"}, {"frequency_cm-1": 496, "symmetry": "Ag", "relative_intensity": null, "raman_active": true, "kinetic_energy": "O 100%", "motion": "stretches Cu–O antisymmetrically"}, {"frequency_cm-1": 548, "symmetry": "Au", "relative_intensity": 60, "raman_active": false, "kinetic_energy": "O 79%, Cu 21%", "motion": "stretches Cu–O antisymmetrically"}, {"frequency_cm-1": 604, "symmetry": "Ag", "relative_intensity": null, "raman_active": true, "kinetic_energy": "O 99%", "motion": "stretches Gd–O"}, {"frequency_cm-1": 613, "symmetry": "Ag", "relative_intensity": null, "raman_active": true, "kinetic_energy": "O 100%", "motion": "stretches Cu–O symmetrically"}, {"frequency_cm-1": 633, "symmetry": "Au", "relative_intensity": 17, "raman_active": false, "kinetic_energy": "O 79%, Cu 20%", "motion": "stretches Cu–O antisymmetrically"}]}, "structure": {"cell": {"a": 3.682, "b": 5.452, "c": 6.823, "alpha": 91.61, "beta": 102.54, "gamma": 91.09}, "sites": [["Gd", "1a", 0, 0, 0], ["Gd", "2i", 0.3907, 0.4716, 0.728], ["Cu", "1b", 0, 0, 0.5], ["O", "2i", 0.1238, 0.796, 0.308], ["O", "2i", 0.1424, 0.2782, 0.3778], ["O", "2i", 0.4861, 0.7436, 0.9848]], "relaxed_in": "r²SCAN", "starting_structure": "a calculated one, made by putting other elements into a structure from the Materials Project or the Crystallography Open Database and relaxing it with the learned potential PET-OMat"}, "ground_state": {"method": "r²SCAN", "program": "dft", "energy_above_hull_meV_per_atom": 14, "magnetic_order": "antiferromagnetic"}, "notes_on_the_results": {"notes": ["The second strongest line, at 318 cm⁻¹, is 92% as strong as the strongest, so a small error could make them change places.", "The Born charges, as means over directions and each element's atoms, are 4.11 for Gd, 1.57 for Cu and −2.31 for O.", "The remaining notes are on the crystal's structure and ground state.", "At its size, the gap in r²SCAN is typically 20 to 40% too narrow, by our tests, and can be under half the real one."]}, "run_times": {"this_property": ["r²SCAN finite-difference Γ-point phonons with their ground state (20 atoms, 96 k-points, spin-polarised): 56 min on 16 vCPUs (AMD EPYC).", "r²SCAN single point with Berry-phase polarisation, 31 runs (20 atoms, 210 k-points, spin-polarised): 3.2 to 7.8 min each on 16 vCPUs, summing to 3.0 h.", "HSE06 single point (20 atoms, 36 k-points, spin-polarised): 83 s on 16 vCPUs (Intel Xeon).", "HSE06 DFPT permittivity and Born charges with their ground state (20 atoms, 36 k-points, spin-polarised): 40 min on 32 vCPUs (AMD EPYC).", "Together these used 85 vCPU-hours."]}}